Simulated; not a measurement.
{"formula": "Ca2Ni2In", "space_group": "C2/c", "property": "optical response and colour of a metal", "method": {"name": "r²SCAN", "program": "dft", "known_error": "In our tests on 21 metals, its reflectance near 633 nm missed the measured one by 4 percentage points in the median, but by 19 to 28 in copper, TiN and AuAl₂, and in an earlier test by 38 in VN."}, "notes": ["The spectrum is that of independent particles, without local fields or spin–orbit coupling. The free electrons' damping isn't calculated, but taken as 0.1 eV. The transitions between bands are smeared by 0.1 eV, and their lifetimes, which would smooth peaks and dips, are left out.", "A reflectance is a flat surface's at normal incidence, and the colour is that of its mirror reflection in daylight. They and ε are means over polarisations. The film is free-standing and has that mean ε, and the sunlight is AM1.5G. The sphere is far smaller than the wavelength, and a value for a range is a mean over photon energy.", "The lowest plasmon is taken as the first energy at which ε₁ rises through zero with an ε₂ under 2, or under 5 if that zero is sharp. The strongest peak of energy loss can lie far higher. Over 8 eV ε₁ often grazes zero, so the plasmon can be many eV wide, and another zero could have counted. Its energy hasn't been tested against measurement."], "values": {"unscreened_plasma_energy_of_free_electrons_eV": 2.84, "least_unscreened_plasma_energy_over_polarisations_eV": 2.38, "polarisation_of_plasmon_and_onset": "in the direction in which the crystal conducts best", "lowest_plasmon_eV": 11.45, "interband_onset_eV": null, "reflectance_percent": {"450 nm": 52, "550 nm": 60, "633 nm": 61, "650 nm": 62}, "permittivity_at_633_nm": {"ε1": -7.3, "ε2": 16}, "interband_ε2": {"0.5 eV": 75, "0.75 eV": 52, "1 eV": 34, "1.25 eV": 31, "1.5 eV": 22, "2 eV": 15, "3 eV": 8.9, "5 eV": 3.1}, "plasmonic_quality_−ε1/ε2_at_633_nm": 0.46, "colour_CIELAB": {"L*": 81, "a*": -1, "b*": 6, "C*": 6}, "sunlight_absorbed_by_an_opaque_piece_percent": 38, "daylight_through_a_10_nm_film_percent": 31, "width_of_hyperbolic_range_eV": 0.0, "absorption_of_a_small_sphere_in_water_um2_per_um3": {"400 to 700 nm": 22, "700 to 1350 nm": 5.4}, "mean_interband_ε2_from_800_to_2500_nm": 40}, "structure": {"cell": {"a": 9.669, "b": 5.672, "c": 7.815, "beta": 103.37}, "sites": [["Ca", "8f", 0.1477, 0.1405, 0.147], ["Ni", "8f", 0.1445, 0.3517, 0.5032], ["In", "4e", 0, 0.6282, 0.25]], "relaxed_in": "r²SCAN", "starting_structure": "a calculated one, made by putting other elements into a structure from the Materials Project or the Crystallography Open Database and relaxing it with the learned potential PET-OMat"}, "ground_state": {"method": "r²SCAN", "program": "dft", "energy_above_hull_meV_per_atom": 32, "magnetic_order": "none"}, "notes_on_the_results": {"notes": ["The free electrons' plasma energy is 2.84 eV (3.5 at 4° from c, 2.5 nearly perpendicular to the bc plane and 2.4 along b). The plasmon is given for light polarised in the direction in which the crystal conducts best. That polarisation's ε₁ first rises through zero at 5.99 eV, but with an ε₂ of 2.9 that is too damped to count as a plasmon. With such a loss a zero counts only if its width is under a fifth of its energy, and this one's width is 3.16 eV. The lowest zero that is sharp, or has little loss, is the plasmon at 11.45 eV.", "For light polarised in the direction in which the crystal conducts best, the ε₂ of the transitions between bands is already over 1 at 0.3 eV, the lowest energy that is looked at, so no onset is given. A clear window, in which it stays under 1 just above the plasmon, is looked for only where the plasmon lies under 5 eV.", "At 633 nm, by axis, ε is −14 + 14i at 27° from c, −7.1 + 16i at 40° from a and −0.92 + 17i along b. Depending on the polarisation, the reflectance runs from 52 to 71%, a contrast of 19 points.", "Between 0.5 and 5 eV, a small sphere of it in water absorbs with its most prominent peak at 4.80 eV, where its cross-section for each volume is 118 μm² per μm³ and ε is −1.6 + 2.6i for the polarisation that absorbs most. The sphere's plasmon needs ε₁ near −3.5 and a small ε₂.", "From 5.93 eV to 6.38 eV, ε₁ is negative for one polarisation and positive for another, and that is the widest of several such stretches. But to count as hyperbolic it has to be larger in size than ε₂ in both, and no such range is 0.05 eV wide. Within that stretch it comes nearest at 6.24 eV, where ε is −0.37 + 3.4i along b and 0.30 + 3.4i along c."]}, "run_times": {"this_property": ["r²SCAN single point with independent-particle optics (10 atoms, 300 k-points, 150-point k-mesh for the optics, 170 bands, k·p interpolation between the k-points): 58 s on 16 vCPUs (AMD EPYC)."]}}